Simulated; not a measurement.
{"material": "amorphous SiO₂ on monolayer WSe₂", "family": "amorphous insulators on monolayer channels", "design": {"channel": "WSe2", "host": "Si", "guest": null, "share": 0.3, "nitrogen": 0}, "what": "one periodic stack of amorphous SiO₂ and monolayer WSe₂, with two interfaces", "formula": "W12H8O96Se24Si46", "method": "A stack is periodic, with one perfect trigonal prismatic sheet of 12 formula units between the two faces of a film of the insulator. The film was melted and quenched alone by the learned potential PET-MAD, with every mass set to 25 u, and four hydrogens on each face, which extra anions balance (two H₂O in an oxide). Restraints kept it within 21 Å, the anions apart, and each hydrogen on an anion near its face. That potential, with D3's dispersion, laid the sheet on the film and set the stack's height. Then r²SCAN+rVV10 relaxed its atoms for up to about eight steps at Γ, and r²SCAN at one other k-point lined up the sheet and the film's middle by the potentials at their atoms. The insulator's edges are medians over 6 cells of the glass alone, which PET-MAD quenched and r²SCAN relaxed. They are from PBE0 with 1/ε∞ of exact exchange, in one snapshot of PET-MAD's zero-point and 300 K vibrations. The sheet is cut from the 2H crystal, as r²SCAN+rVV10 relaxes that. Its edges are the free sheet's in HSE06, each moved as spin–orbit coupling moves r²SCAN's. The code is our DFT code, but for the crystal, the spin–orbit shifts and the glass's ε∞, which are VASP's.", "check_against_measurements": {"summary": "This method failed its check, against 20 barriers for holes by photoemission on MoS₂ and WS₂ of one or more layers. A change of insulator was 1.31 eV off (root mean square), where 0.5 was allowed and predicting no change gives 1.28. The values were 1.0 eV off, and the worst, one each of TiO₂ and ZnO, 2.5 eV. Three changes of channel on silica were 0.95 eV off, against 0.57. Six conduction edges by internal photoemission were from 0.4 eV too low to 1.4 eV too high. These figures are from before hydrogen was tethered to the anions in the melt. The channel's gap, which the barrier for electrons subtracts, is unchecked, as are the density, the permittivity and the bonds.", "properties": {}}, "caveats": ["The barriers rest on the dipoles of the film's faces, which the potential and the assumed amount of hydrogen set, and the standard errors leave that out. The potential feels no long-range field, and nothing keeps a film unpolarised. So a stack's barriers are for the film's middle, between faces whose own can differ by 2 eV. An insulator that is grown on a sheet may meet it quite differently, and its screening of the sheet's gap isn't included.", "A stack has a gap if r²SCAN gives it over 0.3 eV at its one k-point. The others are averaged in, and the mean is unsound if they are the majority.", "By our own rule, a cell is partly crystallised if its cations' strongest Bragg peak is over half a perfect crystal's. Glassy ones have 0.15 to 0.4 of it, and some lie between.", "The hybrid's gaps of these glasses can miss those of real films by about 2 eV either way. Silica's is 9.9 eV against a measured 8.9 (Afanas'ev and Stesmans, 2000).", "The quick quench leaves defects in some films, such as molecules of water, or silicon with under four anions."], "against_photoemission": "In this design's estimate for four sheets, against channels of more than one layer, the insulator's conduction edge over the channel's valence edge is 0.70 eV below one group's measured value.", "this_stack": {"electron_barrier_ev": 2.737, "hole_barrier_ev": 5.33, "r2scan_gap_at_one_k_point_ev": 2.29}, "mean_of_all_stacks": {"electron_barrier_ev": 2.394, "hole_barrier_ev": 5.673, "percent_with_a_gap": 93.75}, "partly_crystallised": false, "strongest_bragg_peak_of_the_cations": 0.218, "closest_pair_across_without_hydrogen": {"atoms": "Se–O", "angstrom": 2.96}, "hydrogens_on_no_anion": 0, "quench_ps": 14.1, "structure_from_learned_potential": {"lattice_angstrom": [[11.424, 0.0, 0.0], [-5.712, 9.894, 0.0], [0.0, 0.0, 27.893]], "sites_fractional": [["W", 0.1507, 0.6437, 0.0523], ["Se", 0.8186, 0.311, 0.9926], ["Se", 0.8182, 0.3112, 0.1119], ["W", 0.3178, 0.9784, 0.0521], ["Se", 0.9839, 0.6435, 0.9929], ["Se", 0.9837, 0.6443, 0.1116], ["W", 0.1507, 0.144, 0.0517], ["Se", 0.8177, 0.8106, 0.9919], ["Se", 0.815, 0.8088, 0.1101], ["W", 0.317, 0.4772, 0.0516], ["Se", 0.9842, 0.1445, 0.9923], ["Se", 0.9843, 0.1434, 0.1116], ["W", 0.485, 0.8115, 0.0521], ["Se", 0.1501, 0.4767, 0.9927], ["Se", 0.1517, 0.4778, 0.1117], ["W", 0.4847, 0.3112, 0.0516], ["Se", 0.1511, 0.9772, 0.9922], ["Se", 0.1502, 0.9775, 0.1111], ["W", 0.6498, 0.6426, 0.051], ["Se", 0.3177, 0.3107, 0.9921], ["Se", 0.3174, 0.3109, 0.111], ["W", 0.8176, 0.9777, 0.0517], ["Se", 0.4833, 0.6442, 0.992], ["Se", 0.4843, 0.6435, 0.1112], ["W", 0.6518, 0.1446, 0.0521], ["Se", 0.3184, 0.8119, 0.9934], ["Se", 0.3176, 0.8112, 0.1117], ["W", 0.8171, 0.4769, 0.0521], ["Se", 0.4851, 0.1444, 0.9923], ["Se", 0.4847, 0.1447, 0.1113], ["W", 0.9838, 0.8105, 0.0517], ["Se", 0.6517, 0.4764, 0.9917], ["Se", 0.6502, 0.4776, 0.1113], ["W", 0.9847, 0.3107, 0.0523], ["Se", 0.6514, 0.978, 0.9923], ["Se", 0.6518, 0.9777, 0.1116], ["O", 0.9771, 0.8, 0.7626], ["Si", 0.1242, 0.5983, 0.8501], ["O", 0.2726, 0.1259, 0.394], ["O", 0.292, 0.3445, 0.8007], ["O", 0.4273, 0.4582, 0.2642], ["O", 0.4004, 0.772, 0.6825], ["O", 0.4845, 0.4335, 0.7344], ["O", 0.0974, 0.1634, 0.3444], ["Si", 0.8774, 0.6754, 0.6486], ["O", 0.4111, 0.5517, 0.6633], ["O", 0.8839, 0.7551, 0.4727], ["O", 0.1607, 0.136, 0.2267], ["Si", 0.1906, 0.6793, 0.3244], ["O", 0.1682, 0.5476, 0.2935], ["Si", 0.1668, 0.8637, 0.2625], ["O", 0.954, 0.2156, 0.4455], ["Si", 0.1658, 0.0452, 0.4369], ["Si", 0.8821, 0.8142, 0.4204], ["O", 0.4727, 0.0123, 0.7196], ["O", 0.9079, 0.0176, 0.5903], ["O", 0.315, 0.1651, 0.3007], ["O", 0.9974, 0.4461, 0.8495], ["O", 0.827, 0.1977, 0.5947], ["O", 0.6484, 0.2716, 0.7073], ["O", 0.5015, 0.632, 0.8129], ["Si", 0.6095, 0.5875, 0.8294], ["Si", 0.7874, 0.9468, 0.7225], ["Si", 0.8263, 0.1976, 0.4767], ["O", 0.1954, 0.4059, 0.4644], ["O", 0.6509, 0.9405, 0.7051], ["O", 0.6609, 0.6392, 0.8835], ["O", 0.0301, 0.9375, 0.4093], ["O", 0.1041, 0.5609, 0.5296], ["Si", 0.3517, 0.5233, 0.4712], ["O", 0.5866, 0.1036, 0.6345], ["O", 0.823, 0.0072, 0.777], ["Si", 0.7489, 0.6622, 0.3335], ["Si", 0.3213, 0.6095, 0.6875], ["O", 0.2885, 0.7066, 0.3689], ["O", 0.2755, 0.9879, 0.2291], ["O", 0.753, 0.7932, 0.7272], ["O", 0.7731, 0.8648, 0.4167], ["O", 0.9104, 0.0276, 0.6848], ["O", 0.416, 0.6174, 0.4244], ["O", 0.6086, 0.1579, 0.5418], ["O", 0.7397, 0.6371, 0.7958], ["O", 0.8826, 0.3354, 0.5087], ["O", 0.432, 0.6164, 0.3304], ["Si", 0.0526, 0.5828, 0.6833], ["O", 0.048, 0.7195, 0.2401], ["O", 0.4504, 0.0034, 0.471], ["Si", 0.9554, 0.4962, 0.5074], ["O", 0.1494, 0.6454, 0.9057], ["O", 0.0356, 0.2385, 0.7957], ["Si", 0.2552, 0.2022, 0.348], ["Si", 0.9567, 0.144, 0.3225], ["Si", 0.2502, 0.6823, 0.5136], ["O", 0.3463, 0.3637, 0.3542], ["O", 0.679, 0.5115, 0.4651], ["O", 0.2087, 0.9638, 0.4736], ["O", 0.9195, 0.4428, 0.6971], ["Si", 0.2503, 0.1398, 0.6731], ["Si", 0.7991, 0.3339, 0.7301], ["Si", 0.838, 0.3581, 0.8354], ["O", 0.9741, 0.2913, 0.3127], ["Si", 0.7198, 0.8926, 0.3662], ["O", 0.8649, 0.5554, 0.5328], ["O", 0.0053, 0.6512, 0.6423], ["O", 0.9346, 0.0629, 0.2722], ["Si", 0.4518, 0.4889, 0.321], ["O", 0.074, 0.9262, 0.2843], ["Si", 0.1519, 0.2278, 0.8238], ["Si", 0.4335, 0.4278, 0.679], ["O", 0.9359, 0.9017, 0.2051], ["O", 0.6029, 0.5281, 0.3383], ["O", 0.2332, 0.9186, 0.7819], ["Si", 0.4251, 0.6991, 0.3762], ["Si", 0.4965, 0.8851, 0.7211], ["O", 0.2858, 0.2949, 0.6754], ["O", 0.8065, 0.4, 0.7828], ["O", 0.1427, 0.151, 0.4675], ["Si", 0.9694, 0.988, 0.638], ["O", 0.5371, 0.4158, 0.6438], ["Si", 0.8196, 0.7091, 0.7476], ["O", 0.293, 0.8292, 0.5394], ["O", 0.1508, 0.0856, 0.8155], ["O", 0.7605, 0.6015, 0.6097], ["O", 0.8207, 0.6315, 0.2884], ["O", 0.7134, 0.3521, 0.6058], ["Si", 0.8954, 0.1316, 0.5607], ["O", 0.936, 0.5492, 0.4541], ["Si", 0.1004, 0.772, 0.7722], ["O", 0.2673, 0.6195, 0.8303], ["Si", 0.5649, 0.1522, 0.4863], ["O", 0.395, 0.1907, 0.7787], ["O", 0.6918, 0.1796, 0.4515], ["Si", 0.2995, 0.1383, 0.2435], ["O", 0.3919, 0.1412, 0.6654], ["Si", 0.2985, 0.8949, 0.4852], ["O", 0.171, 0.5533, 0.6656], ["O", 0.5372, 0.4221, 0.8262], ["Si", 0.3849, 0.6578, 0.7908], ["O", 0.4355, 0.2522, 0.2172], ["O", 0.4302, 0.4434, 0.483], ["O", 0.0756, 0.6874, 0.8206], ["Si", 0.5258, 0.136, 0.6819], ["Si", 0.8752, 0.1645, 0.7869], ["O", 0.3112, 0.5682, 0.7439], ["O", 0.2462, 0.7462, 0.4605], ["Si", 0.0217, 0.0048, 0.2478], ["O", 0.3533, 0.6234, 0.5136], ["Si", 0.0308, 0.414, 0.2741], ["O", 0.2577, 0.8245, 0.2958], ["O", 0.819, 0.0505, 0.3525], ["O", 0.8365, 0.2157, 0.7384], ["O", 0.9177, 0.461, 0.2654], ["O", 0.137, 0.2495, 0.8806], ["O", 0.735, 0.7965, 0.3253], ["Si", 0.2405, 0.0621, 0.7753], ["Si", 0.4283, 0.3465, 0.7834], ["Si", 0.8358, 0.5976, 0.4794], ["O", 0.7453, 0.3747, 0.8755], ["O", 0.0347, 0.6471, 0.3318], ["O", 0.562, 0.8477, 0.3738], ["Si", 0.9486, 0.6103, 0.2816], ["O", 0.8076, 0.2021, 0.8313], ["O", 0.569, 0.4231, 0.5516], ["O", 0.4596, 0.816, 0.7743], ["O", 0.182, 0.0641, 0.7229], ["O", 0.7941, 0.0747, 0.5142], ["Si", 0.6459, 0.447, 0.6019], ["Si", 0.0871, 0.2523, 0.479], ["O", 0.8147, 0.6175, 0.7023], ["O", 0.8383, 0.6921, 0.3817], ["Si", 0.5455, 0.4071, 0.4948], ["O", 0.9259, 0.8322, 0.6432], ["O", 0.1332, 0.0692, 0.6334], ["O", 0.5087, 0.2561, 0.4783], ["O", 0.0436, 0.2339, 0.5359], ["O", 0.1162, 0.6885, 0.7283], ["Si", 0.6866, 0.2024, 0.593], ["O", 0.0583, 0.3648, 0.2229], ["H", 0.4653, 0.4108, 0.2475], ["H", 0.9161, 0.8101, 0.2097], ["H", 0.4667, 0.2237, 0.1896], ["H", 0.1122, 0.3214, 0.2228], ["H", 0.1892, 0.229, 0.9025], ["H", 0.5948, 0.6371, 0.9054], ["H", 0.6684, 0.3786, 0.8628], ["H", 0.2363, 0.7218, 0.9131]]}, "structure_after_r2scan": {"lattice_angstrom": [[11.424, 0.0, 0.0], [-5.712, 9.894, 0.0], [0.0, 0.0, 27.893]], "sites_fractional": [["W", 0.1377, 0.6266, 0.0523], ["Se", 0.8061, 0.2939, 0.9925], ["Se", 0.8061, 0.2946, 0.1124], ["W", 0.305, 0.9621, 0.0527], ["Se", 0.971, 0.6267, 0.9924], ["Se", 0.9714, 0.6269, 0.1123], ["W", 0.1376, 0.1265, 0.0521], ["Se", 0.8059, 0.7946, 0.9921], ["Se", 0.8024, 0.791, 0.1109], ["W", 0.3045, 0.4611, 0.0517], ["Se", 0.9714, 0.1273, 0.9924], ["Se", 0.9721, 0.1271, 0.1124], ["W", 0.4737, 0.795, 0.0525], ["Se", 0.1372, 0.4601, 0.9922], ["Se", 0.1394, 0.4613, 0.1121], ["W", 0.4723, 0.2945, 0.0519], ["Se", 0.1385, 0.9602, 0.9922], ["Se", 0.1376, 0.9604, 0.1122], ["W", 0.6374, 0.6259, 0.0513], ["Se", 0.3046, 0.2936, 0.9922], ["Se", 0.3045, 0.2945, 0.1114], ["W", 0.8053, 0.9609, 0.0523], ["Se", 0.4712, 0.6281, 0.9918], ["Se", 0.4719, 0.6266, 0.1117], ["W", 0.6397, 0.1276, 0.0525], ["Se", 0.3068, 0.7961, 0.994], ["Se", 0.3053, 0.7942, 0.1122], ["W", 0.805, 0.4605, 0.0522], ["Se", 0.4726, 0.1274, 0.9925], ["Se", 0.4727, 0.1283, 0.1119], ["W", 0.9718, 0.7935, 0.0522], ["Se", 0.6389, 0.4595, 0.9917], ["Se", 0.6384, 0.4611, 0.1118], ["W", 0.9726, 0.2941, 0.0525], ["Se", 0.6395, 0.9614, 0.9924], ["Se", 0.6395, 0.961, 0.1126], ["O", 0.9786, 0.8033, 0.7618], ["Si", 0.1276, 0.6035, 0.8494], ["O", 0.2751, 0.1259, 0.3931], ["O", 0.2933, 0.3476, 0.7975], ["O", 0.4554, 0.4689, 0.2665], ["O", 0.4008, 0.7756, 0.6814], ["O", 0.4908, 0.4398, 0.7332], ["O", 0.0991, 0.1658, 0.3455], ["Si", 0.8817, 0.6801, 0.6483], ["O", 0.4133, 0.5563, 0.6628], ["O", 0.8897, 0.7632, 0.4763], ["O", 0.1537, 0.1346, 0.227], ["Si", 0.1893, 0.68, 0.3239], ["O", 0.1653, 0.5476, 0.2932], ["Si", 0.1586, 0.8611, 0.2621], ["O", 0.965, 0.2189, 0.4459], ["Si", 0.1732, 0.053, 0.4377], ["Si", 0.8849, 0.8221, 0.424], ["O", 0.4764, 0.0167, 0.7179], ["O", 0.9074, 0.0195, 0.5905], ["O", 0.311, 0.1639, 0.2995], ["O", 0.0054, 0.4501, 0.8434], ["O", 0.8321, 0.2048, 0.594], ["O", 0.6493, 0.276, 0.7054], ["O", 0.5039, 0.6361, 0.8126], ["Si", 0.6112, 0.5902, 0.8291], ["Si", 0.788, 0.9489, 0.7214], ["Si", 0.8372, 0.2053, 0.4761], ["O", 0.2029, 0.4137, 0.4674], ["O", 0.6531, 0.9429, 0.7019], ["O", 0.6648, 0.6406, 0.8828], ["O", 0.0297, 0.9507, 0.4136], ["O", 0.1168, 0.571, 0.5297], ["Si", 0.3602, 0.5306, 0.4712], ["O", 0.5884, 0.1077, 0.6325], ["O", 0.819, 0.008, 0.7759], ["Si", 0.7531, 0.6657, 0.3382], ["Si", 0.3231, 0.6133, 0.6874], ["O", 0.2903, 0.7089, 0.3677], ["O", 0.2659, 0.9841, 0.2282], ["O", 0.7542, 0.7955, 0.7258], ["O", 0.77, 0.8648, 0.4199], ["O", 0.914, 0.0312, 0.6848], ["O", 0.4173, 0.6199, 0.4234], ["O", 0.6178, 0.1676, 0.5403], ["O", 0.7404, 0.6397, 0.7948], ["O", 0.8966, 0.3449, 0.5072], ["O", 0.4341, 0.6172, 0.3299], ["Si", 0.0544, 0.5854, 0.6837], ["O", 0.0403, 0.7147, 0.2417], ["O", 0.4608, 0.0116, 0.4697], ["Si", 0.9682, 0.5057, 0.5073], ["O", 0.1435, 0.6369, 0.9059], ["O", 0.0366, 0.2372, 0.7916], ["Si", 0.2564, 0.2029, 0.3473], ["Si", 0.9574, 0.1459, 0.3245], ["Si", 0.2629, 0.6918, 0.5134], ["O", 0.349, 0.3642, 0.3539], ["O", 0.6913, 0.5182, 0.4654], ["O", 0.2164, 0.9683, 0.4729], ["O", 0.92, 0.4452, 0.6963], ["Si", 0.2529, 0.1444, 0.6722], ["Si", 0.7988, 0.3365, 0.7291], ["Si", 0.8438, 0.3631, 0.8338], ["O", 0.9746, 0.2932, 0.3153], ["Si", 0.7216, 0.8949, 0.3685], ["O", 0.8751, 0.5603, 0.5336], ["O", 0.0098, 0.6561, 0.6425], ["O", 0.9313, 0.0632, 0.2746], ["Si", 0.4607, 0.4925, 0.3234], ["O", 0.0672, 0.9244, 0.2846], ["Si", 0.1536, 0.2317, 0.8214], ["Si", 0.4372, 0.4333, 0.6784], ["O", 0.9297, 0.9057, 0.2048], ["O", 0.6065, 0.5356, 0.3477], ["O", 0.2362, 0.9227, 0.78], ["Si", 0.4265, 0.7011, 0.3749], ["Si", 0.5, 0.8894, 0.7193], ["O", 0.2898, 0.2998, 0.6755], ["O", 0.8042, 0.4011, 0.7817], ["O", 0.1622, 0.1649, 0.4694], ["Si", 0.9723, 0.9922, 0.6379], ["O", 0.5394, 0.4213, 0.6422], ["Si", 0.821, 0.7122, 0.747], ["O", 0.3053, 0.8389, 0.5387], ["O", 0.1546, 0.0899, 0.8143], ["O", 0.7656, 0.6071, 0.6089], ["O", 0.8163, 0.6273, 0.2927], ["O", 0.7181, 0.3578, 0.6058], ["Si", 0.8995, 0.1359, 0.5608], ["O", 0.9507, 0.5634, 0.4548], ["Si", 0.1018, 0.7757, 0.7725], ["O", 0.2737, 0.6333, 0.8295], ["Si", 0.5753, 0.1609, 0.4847], ["O", 0.398, 0.1952, 0.7763], ["O", 0.7035, 0.1888, 0.4505], ["Si", 0.2927, 0.1352, 0.2423], ["O", 0.3937, 0.1448, 0.6635], ["Si", 0.3093, 0.9029, 0.4843], ["O", 0.1722, 0.5554, 0.6657], ["O", 0.5378, 0.4251, 0.8253], ["Si", 0.3901, 0.6652, 0.7905], ["O", 0.4293, 0.2502, 0.2171], ["O", 0.4417, 0.4528, 0.4815], ["O", 0.0787, 0.6962, 0.822], ["Si", 0.5276, 0.1399, 0.6802], ["Si", 0.8757, 0.1665, 0.7854], ["O", 0.3154, 0.5744, 0.7437], ["O", 0.2585, 0.754, 0.46], ["Si", 0.0153, 0.0039, 0.2483], ["O", 0.3664, 0.6334, 0.5135], ["Si", 0.0268, 0.4125, 0.2752], ["O", 0.2522, 0.8246, 0.2954], ["O", 0.8222, 0.0533, 0.3561], ["O", 0.8347, 0.2172, 0.7371], ["O", 0.912, 0.4576, 0.2681], ["O", 0.1363, 0.2578, 0.8772], ["O", 0.7402, 0.8, 0.3283], ["Si", 0.2435, 0.0663, 0.774], ["Si", 0.4312, 0.3509, 0.7819], ["Si", 0.8471, 0.6065, 0.4807], ["O", 0.76, 0.3853, 0.8757], ["O", 0.0339, 0.6465, 0.3334], ["O", 0.5632, 0.8499, 0.374], ["Si", 0.9444, 0.6074, 0.2837], ["O", 0.8114, 0.2062, 0.8301], ["O", 0.5758, 0.4278, 0.5506], ["O", 0.4677, 0.8226, 0.7726], ["O", 0.1838, 0.0669, 0.7215], ["O", 0.8005, 0.0818, 0.5138], ["Si", 0.6505, 0.4525, 0.6014], ["Si", 0.0971, 0.2583, 0.4805], ["O", 0.8169, 0.6208, 0.7016], ["O", 0.8488, 0.702, 0.3852], ["Si", 0.5552, 0.4142, 0.4936], ["O", 0.9316, 0.8371, 0.6427], ["O", 0.1357, 0.0762, 0.6322], ["O", 0.5177, 0.2636, 0.4764], ["O", 0.0491, 0.2361, 0.5369], ["O", 0.1161, 0.6879, 0.7295], ["Si", 0.6914, 0.2087, 0.5923], ["O", 0.0491, 0.3603, 0.2242], ["H", 0.4764, 0.4068, 0.2504], ["H", 0.878, 0.81, 0.2103], ["H", 0.4599, 0.2291, 0.1877], ["H", 0.0975, 0.3115, 0.222], ["H", 0.1932, 0.2507, 0.901], ["H", 0.6053, 0.648, 0.9053], ["H", 0.6789, 0.3856, 0.8661], ["H", 0.2244, 0.7165, 0.9164]]}, "definitions": "The barrier for holes is the channel's valence edge less the insulator's, and that for electrons is the insulator's conduction edge less the channel's. By our own rule, the glass's valence edge passes over one filled level for every 20 anions, which in oxides usually puts it 0.2 to 0.7 eV under the highest, and with nitrogen can put it further. Its conduction edge passes over up to as many empty levels that are spread over fewer than ten atoms.", "run_times": ["r²SCAN and HSE06 on the channel in our DFT code, 2 runs (3 to 12 atoms): 24 to 45 s each on 16 vCPUs (AMD EPYC, Intel Xeon).", "melt, quench and vibrations of the glass with PET-MAD, 6 runs (117 atoms): 2,438 to 2,602 s each on 4 vCPUs (AMD EPYC).", "r²SCAN relaxation of the glass in our DFT code, 6 runs (117 atoms): 114 to 294 s each on 16 vCPUs (AMD EPYC, Intel Xeon).", "levels of the glass in our DFT code, once with HSE06 and twice with dielectric-dependent PBE0, 6 runs (117 atoms): 205 to 374 s each on 16 vCPUs (AMD EPYC, Intel Xeon).", "melt and quench of the film with PET-MAD, 16 runs (150 atoms): 1,723 to 2,804 s each on 4 vCPUs (AMD EPYC).", "relaxation of the sheet on the film with PET-MAD and D3, 16 runs (186 atoms): 330 to 785 s each on 4 vCPUs (AMD EPYC).", "r²SCAN+rVV10 relaxation of the stack in our DFT code, 16 runs (186 atoms): 70 to 357 s each on 16 vCPUs (AMD EPYC, Intel Xeon)."]}